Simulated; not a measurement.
{"formula": "NbRu", "space_group": "P4/mmm", "property": "surface energy and work function", "of": {"face": "(0 0 1)", "termination": "half a plane of Ru, with Nb at 1.70 Å beneath it as cut"}, "method": {"name": "r²SCAN on a slab", "program": "dft", "known_error": "In our r²SCAN tests, work functions were 0.2 eV too low on average and up to 0.7 (37 faces of 16 crystals), and five elements' mean surface energies within 21% of measurement; compounds' are untested."}, "notes": ["The surface stress is rough: in our test on one face of a metal, it went from 0.8 to 1.9 N/m with the mesh and the thickness.", "The cut leaves half of one plane on each side, and a face that ends in a whole plane can have very different values.", "The cut breaks 43.0 Nb–Ru (2.74 Å), 21.5 Ru–Ru (3.05 Å) and 10.7 Nb–Nb (3.39 Å) bonds per nm², for the two new faces together.", "The slab is bare and stoichiometric. A learned potential (PET-OMat) chose its cut and starting positions, from which r²SCAN relaxed it. A reconstruction may have been missed, and no other thickness was tried.", "The remaining notes are on the crystal's structure and ground state.", "A real form can lie above another if it is made at high pressure or temperature. DFT can also misrank two forms, as r²SCAN puts rutile above anatase, and hcp Co above bcc."], "caution": "The crystal's structure or ground state is in some doubt; see the notes after the results.", "values": {"surface_energy_J_per_m2": 2.45, "work_function_eV": 3.88, "tensile_surface_stress_averaged_over_directions_N_per_m": 1.9, "outer_atoms_move_out_from_slab_middle_A": {"Ru": -0.3}}, "structure": {"cell": {"a": 3.051, "c": 3.39}, "sites": [["Nb", "1a", 0, 0, 0], ["Ru", "1d", 0.5, 0.5, 0.5]], "relaxed_in": "r²SCAN", "starting_structure": "a calculated one from the Materials Project", "slab": {"atoms": 20, "thickness_A": 16.9, "surface_cell": {"a": 4.31, "b": 4.31, "gamma": 90.0}}}, "ground_state": {"method": "r²SCAN", "program": "dft", "energy_above_hull_meV_per_atom": 80, "magnetic_order": "none"}, "notes_on_the_results": {"notes": ["Another cut of this face gives 2.74 J/m², as the mean of its two sides.", "The remaining notes are on the crystal's structure and ground state.", "The crystal lies 80 meV per atom above another structure of this formula, one built by analogy with a form of Nb₅VRu₆, in space group Immm."]}, "run_times": {"this_property": ["The learned potential PET-OMat, screening and relaxations of candidate slabs, 3 runs (at most 112 atoms): from 27 s (1 face) to 70 s (12 faces) on 16 vCPUs (Intel Xeon), summing to 2.1 min.", "r²SCAN relaxation in a fixed cell, 5 runs (cell with vacuum): from 19 s (10 atoms, 144 k-points, 4 steps) to 1.8 min (14 atoms, 96 k-points, 10 steps) on 16 vCPUs, summing to 6.2 min.", "r²SCAN single point, 3 runs (cell with vacuum): from 11 s (20 atoms, 169 k-points) to 35 s (20 atoms, 144 k-points) on 16 vCPUs (AMD EPYC), summing to 75 s.", "r²SCAN single point, 7 runs: from 5 s (2 atoms, 6,480 k-points) to 60 s (10 atoms, 288 k-points, cell with vacuum) on 4 vCPUs (AMD EPYC), summing to 2.3 min.", "Together these used 2.7 vCPU-hours.", "These runs were for 5 cuts of its faces together."]}}